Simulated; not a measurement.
{"formula": "LiInSe2", "space_group": "Pna2_1", "property": "point defect", "of": {"defect": "Mg on In's site"}, "method": {"name": "r²SCAN+rVV10 supercell at one k-point, searched from several starting structures in PBEsol, corrected for its size, and set against HSE06's band edges", "program": "VASP 6.6.1, with our DFT code for the band edges and the permittivity, and pydefect 0.10.1 for the correction", "known_error": "Twenty-four acceptors' levels were 0.26 eV from measured ones on average, and mostly too deep, and localised holes were up to 0.8 eV too deep; formation energies were 0.5 eV off for Schottky and Frenkel pairs, nearly all in halides, and a like calculation of neutral oxygen vacancies was 0.8 eV off."}, "notes": ["Charges from +1 to −1 were calculated, in a supercell of 48 atoms whose images lie 9.9 Å apart. There, at one mean-value k-point, away from Γ, VASP relaxed twelve defect structures with PBEsol, and then, with r²SCAN+rVV10, the best at each charge that the defect held. A relaxation stops, often at its first step in the second functional, once it is predicted to gain under 4 meV more in the first or 8 meV in the second, and that gain is counted. One that runs out of steps may have up to 50 meV left. The size correction (after Kumagai and Oba) uses a static permittivity of 7.5 to 8.4 by axis.", "The remaining notes are on the crystal's structure and ground state.", "The gap in r²SCAN+rVV10 is typically 20 to 30% too narrow, by our tests."], "caution": "Some of these results are doubtful; see the notes after them.", "values": {"host_band_gap_eV": 2.66, "stable_charges": [1, 0, -1], "transition_levels": [{"charges": "+1/0", "above_valence_band_eV": null, "below_conduction_band_eV": null}, {"charges": "0/-1", "above_valence_band_eV": 0.55, "below_conduction_band_eV": 2.1, "kind": "hole localised at the defect"}], "formation_energy_with_fermi_level_at_valence_band_top_eV": {"+1": 0.82, "0": 1.14, "-1": 1.69}, "formation_energy_with_fermi_level_in_mid_gap_eV": 0.36, "growth_for_these_energies": {"favours_the_defect": "most", "chemical_potentials_from_elements_at_0_K_eV": {"Mg": -2.88, "In": -1.87}, "in_equilibrium_with": ["solid Li₂Se from the Materials Project", "solid MgSe from the Materials Project", "solid MgSe₂ from the Materials Project"]}, "unpaired_electrons": {"+1": 0, "0": 1, "-1": 0}, "capture_of_a_carrier": {"charge_before": 0, "captures": "electron", "zero_phonon_line_eV": 2.1, "relaxation_energy_eV": 0.41, "mean_phonon_energy_meV": 32, "huang_rhys_factor": 12.9, "classical_barrier_to_nonradiative_capture_eV": 1.75, "emission_peak_if_radiative_eV": 1.69, "emission_width_at_300_K_eV": 0.36}}, "structure": {"cell": {"a": 7.22, "b": 8.419, "c": 6.824}, "sites": [["Li", "4a", 0.0872, 0.1233, 0], ["In", "4a", 0.0802, 0.6257, 0.0019], ["Se", "4a", 0.0811, 0.6307, 0.3823], ["Se", "4a", 0.0824, 0.121, 0.3722]], "relaxed_in": "r²SCAN+rVV10", "starting_structure": "a calculated one from the Materials Project"}, "ground_state": {"method": "r²SCAN+rVV10", "program": "our DFT code", "energy_above_hull_meV_per_atom": 0, "magnetic_order": "none"}, "notes_on_the_results": {"notes": ["Aligned by the mean electrostatic potential, HSE06's valence-band top lies 0.29 eV below r²SCAN+rVV10's, and its conduction-band bottom 0.19 eV above r²SCAN+rVV10's, whose gap is 2.17 eV with the supercell's settings. Unless it is said below, a deep level stays put while those edges move, so its depth changes by that edge's shift.", "The level (+1/0) isn't settled, since if the localised hole comes out too deep, it comes out too near the valence band. The crossing (+1/−1) doesn't depend on that, and lies 0.43 eV above the valence-band top. At the level (0/−1) the hole is localised on a single Se (one with 1 In, 2 Li and 1 Mg neighbours). Its energy is taken from the orbital that it empties, in the distorted cell with that orbital filled, since r²SCAN would spread it out, and moves with the valence-band top from r²SCAN to HSE06.", "At a charge of −1, it has 4 Se at 2.55 Å, where In had 4 Se at 2.59 Å. At a charge of +1, it has 4 Se at 2.46 to 2.67 Å, where In had 4 Se at 2.59 Å, and lies 0.7 Å off the site, and 2 Se atoms have moved 0.9 to 1.0 Å off their sites, and two Se have formed a bond of 2.42 Å. At a charge of 0 the defect has the localised hole. 57% of its orbital is on one Se, with 15% in all on two more Se nearby. The first Se's 2 bonds to Li, of 2.50 Å, lengthen by between 0.21 and 0.27 Å, its bond to Mg, of 2.54 Å, lengthens by 0.06 Å, and its bond to In, of 2.55 Å, lengthens by 0.08 Å. The Se moves 0.20 Å relative to those neighbours.", "At a charge of 0 the defect can capture an electron from the conduction-band bottom, which frees 2.10 eV. The atoms then move, by 3.5 amu^½ Å in mass-weighted distance, and give 0.41 eV to phonons, so the emission peaks at 1.69 eV. Of that relaxation, 0.10 eV is the correction for the cell's size, mostly for the ions' polarisation beyond it. The motion and its forces are only those within the cell. By the forces that set off that motion, the phonons' mean energy is 32 meV, and so the Huang–Rhys factor is 13. That makes the band 0.27 eV wide at half its height in the cold, and 0.36 eV at 300 K. The two states' parabolas cross 1.8 eV up, which is the classical barrier to capture without light. Any error in HSE06's gap passes into these energies. Stiff modes rule the phonons' mean energy, so the Huang–Rhys factor is a lower bound. In our tests in GaN, this method's emission peaks were 0.15 to 0.9 eV too low.", "These numbers aren't settled, and are only for information. Counted from the valence-band top, the runs put the level (+1/0) at 0.31 eV.", "With the Fermi level less than 0.97 eV below the conduction-band bottom its energy is below zero, so it would form until it had pushed the Fermi level back.", "The charge 0 is stable by only 0.12 eV, which is within this method's error, so it may not be stable at all. This Mg has no valence electron left to give once the defect's charge is −1, so at +1 the further holes are on the host's atoms. Only the nearest neighbours are listed, so longer bonds may be left out. HSE06 often makes so wide a gap too narrow, by a few tenths of an eV or, in the widest, by over 2 eV, so levels may lie further from one edge or both than is given, and one just inside the true gap may be missed. The edges' error also passes into the formation energies of charged states, and of those with a shallow or localised carrier.", "Another form of this crystal is 1 meV per atom lower, so this one may be unstable to a distortion that this supercell can't hold."]}, "run_times": {"this_property": ["Our DFT code, r²SCAN single point, 2 runs (16 atoms): 13 s (24 k-points) and 29 s (96 k-points) on 4 vCPUs (Intel Xeon 6975P-C).", "Our DFT code, r²SCAN single point with band energies, 3 runs (16 atoms): from 15 s (24 k-points, bands at 4 k-points) to 53 s (54 k-points, bands at 4 k-points) on 4 vCPUs (Intel Xeon), summing to 2.0 min.", "Our DFT code, HSE06 single point (16 atoms, 36 k-points): 1.8 min on 16 vCPUs (AMD EPYC).", "Our DFT code, r²SCAN DFPT Γ-point phonons, permittivity and Born charges with their ground state (16 atoms, 36 k-points, further k-points of its own for the field's response): 73 s on 16 vCPUs (AMD EPYC).", "pydefect, finite-size charge corrections, 15 runs: 2 to 4 s each on 4 vCPUs (Intel Xeon), summing to 38 s.", "Its runs, timed or not, include those on the perfect crystal, and any on an element, but not those behind its hull of competing phases."]}}